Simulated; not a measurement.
{"formula": "KTl5Cl6", "space_group": "C2/m", "property": "band gap", "method": {"name": "HSE06, without phonons or spin–orbit coupling, but for the values that name the coupling", "program": "dft", "known_error": "In our tests on ten halides of Tl or Pb, HSE06 without spin–orbit coupling missed the measured gap by 0.3 eV on average, either way."}, "notes": ["The change that spin–orbit coupling makes to the gap is from HSE06 made self-consistent with it.", "In our tests on five halides of Tl or Pb, HSE06's gap with the coupling was 0.4 to 1.0 eV narrower than the measured one.", "Coordinates of k are in the reciprocal axes of the conventional cell."], "values": {"band_gap_eV": 3.5, "gap_type": "indirect, but nearly direct", "valence_top_at": "zone-boundary point k = (0, 1, 0)", "conduction_bottom_at": "zone-boundary point k = (0.5, 0.5, −0.5)", "least_direct_gap_eV": 3.51, "least_direct_gap_at": "zone-boundary point k = (0.5, 0.5, −0.5)", "band_gap_with_spin_orbit_eV": 3.27, "least_direct_gap_with_spin_orbit_eV": 3.28}, "structure": {"cell": {"a": 7.782, "b": 13.42, "c": 7.758, "beta": 109.35}, "sites": [["K", "2a", 0, 0, 0], ["Tl", "2d", 0, 0.5, 0.5], ["Tl", "4g", 0, 0.3345, 0], ["Tl", "4h", 0, 0.1694, 0.5], ["Cl", "4i", 0.2399, 0, 0.7477], ["Cl", "8j", 0.2428, 0.1628, 0.2428]], "relaxed_in": "r²SCAN+rVV10", "starting_structure": "a calculated one from the Alexandria database"}, "ground_state": {"method": "r²SCAN+rVV10", "program": "dft", "energy_above_hull_meV_per_atom": 32, "band_gap_eV": 2.97, "band_gap_with_spin_orbit_eV": 2.74, "magnetic_order": "none"}, "run_times": {"this_property": ["HSE06 single point with band energies, 2 runs (12 atoms): 9 s (12 k-points, bands at 1 k-point) and 11 s (3×3×3 k-mesh, bands at 4 k-points) on 16 vCPUs.", "HSE06+SOC single point with band energies (12 atoms, 12 k-points, bands at 1 k-point): 74 s on 16 vCPUs (Intel Xeon).", "Together these used 25 vCPU-minutes."]}}